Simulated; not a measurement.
{"formula": "La5SbTe4", "space_group": "I4/mmm", "property": "relaxed structure and formation energy", "method": {"name": "r²SCAN+rVV10", "program": "dft", "known_error": "On compounds with a large volume per atom in our tests, it missed measured formation enthalpies by 0.06 eV per atom and volumes by 1.7% on average. Its competing phases and elements may have used one too. Put on one zero, their energies agreed within 0.13 meV per atom in nine of ten, but about one magnetic run in fifty ended in another state."}, "notes": ["A learned potential took the relaxation's first steps, and DFT finished it. No distortion of lower symmetry was looked for, except any that an order of spins or orbitals brings, so the crystal may be unstable against one.", "The values with spin–orbit coupling rest on a further run, with no atom moved. All the others leave it out.", "The hull is built from a list of measured and predicted phases of these elements, in the same method. Most of those were relaxed by a learned potential and then loosely by DFT, which in a few left the potential's cell as it was.", "The states at the Fermi level are averaged over about 0.1 eV.", "A label such as La1 counts that element's sites, in the structure's order.", "The formation energy is relative to double hcp La, rhombohedral Sb and trigonal Te.", "Our list of phases has no other structure of this formula, so none was compared."], "structure": {"cell": {"a": 4.575, "c": 32.423}, "sites": [["La", "2a", 0, 0, 0], ["La", "4e", 0, 0, 0.2011], ["La", "4e", 0, 0, 0.4014], ["Sb", "2b", 0, 0, 0.5], ["Te", "4e", 0, 0, 0.1006], ["Te", "4e", 0, 0, 0.3008]], "relaxed_in": "r²SCAN+rVV10", "before_relaxation": {"source": "a calculated one from the Alexandria database", "space_group": "I4/mmm", "cell": {"a": 4.59, "c": 32.465}, "sites": [["La", "2a", 0, 0, 0], ["La", "4e", 0, 0, 0.2012], ["La", "4e", 0, 0, 0.4014], ["Sb", "2b", 0, 0, 0.5], ["Te", "4e", 0, 0, 0.1006], ["Te", "4e", 0, 0, 0.3009]]}}, "values": {"formation_energy_eV_per_atom": -1.794, "energy_above_hull_meV_per_atom": 6, "cohesive_energy_eV_per_atom": 5.19, "band_gap_eV": 0.0, "states_at_fermi_level_per_eV_per_atom": 0.62, "unenhanced_sommerfeld_coefficient_mJ_per_K2_per_mol_of_atoms": 1.45, "density_g_per_cm3": 6.49, "volume_Å3_per_atom": 33.93, "magnetic_order": "none", "formation_energy_with_spin_orbit_eV_per_atom": -1.789, "band_gap_with_spin_orbit_eV": 0.0, "states_at_fermi_level_with_spin_orbit_per_eV_per_atom": 0.62, "dimensions_of_bonding": 3, "is_polar": false, "nearest_neighbours_Å": {"La–Sb": 3.2, "La–Te": 3.23}, "neighbours": {"La1": "4 Sb at 3.24 Å and 2 Te at 3.26 Å", "La2": "6 Te (1 at 3.23, 4 at 3.24 and 1 at 3.26 Å) [LaTe₆ octahedron]", "La3": "1 Sb at 3.20 Å and 5 Te (4 at 3.24 and 1 at 3.26 Å)", "Sb": "6 La (2 at 3.20 and 4 at 3.24 Å) [octahedron]", "Te1": "6 La (4 at 3.24 and 2 at 3.26 Å)", "Te2": "6 La (1 at 3.23, 4 at 3.24 and 1 at 3.26 Å)"}, "lowest_mixture_of_other_formulas": [{"formula": "La6SbTe5", "space_group": "C2/m", "share_of_atoms": 0.8, "formation_energy_eV_per_atom": -1.808, "structure_is_from": "Alexandria"}, {"formula": "La3SbTe2", "space_group": "Immm", "share_of_atoms": 0.2, "formation_energy_eV_per_atom": -1.768, "structure_is_from": "Alexandria"}], "energy_above_that_mixture_meV_per_atom": 6}, "notes_on_the_results": {"notes": ["Through its 2 Te, La1 shares corners with 10 La (La–Te–La 89 to 180°). Through its 6 Te, La2 shares edges with 12 La, and corners with 6 La (La–Te–La 178 to 180°). Through its 5 Te, La3 shares edges with 8 La, and corners with 9 La (La–Te–La 89 to 180°). That count leaves out Sb.", "The relaxed crystal is itself among the listed phases, one from Alexandria.", "No lower state came from starting with parallel or opposed spins."]}, "run_times": {"relaxation_and_ground_state": ["The learned potential PET-MAD, first guess at the structure, which DFT may not use (10 atoms): 11 s on 4 vCPUs (Intel Xeon).", "r²SCAN+rVV10 single point, 9 runs (10 atoms): from 17 s (25 k-points, spin-polarised) to 45 s (128 k-points, spin-polarised, light settings) on 4 vCPUs (AMD EPYC), summing to 4.1 min.", "r²SCAN+rVV10 single point, 2 runs (20 atoms, 64 k-points, spin-polarised, light settings): 17 s each on 16 vCPUs (AMD EPYC).", "r²SCAN+rVV10 relaxation (10 atoms, 128 k-points, 5 steps): 12 s on 16 vCPUs (AMD EPYC).", "r²SCAN+rVV10 single point with band energies (10 atoms, 144 k-points, bands at 91 k-points): 16 s on 16 vCPUs (AMD EPYC).", "r²SCAN+rVV10 single point with density of states (10 atoms, 81 k-points, 648-point k-mesh for the density of states): 14 s on 16 vCPUs (AMD EPYC).", "r²SCAN+rVV10+SOC single point with density of states (10 atoms, 81 k-points, 648-point k-mesh for the density of states): 62 s on 16 vCPUs (AMD EPYC).", "Together these used 54 vCPU-minutes."]}}